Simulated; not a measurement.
{"series": "The ions of HfMe(NMe2)ₙ, in the gas", "what_changes": "the number of NMe2 ligands, n", "about": "These values are gathered from the members' own records, and the series may have further members that aren't given here. A pair of members is compared in the methods that have both. The methods disagree on it if two put it in opposite orders, each by more than any stated margin, and it's otherwise too close to tell if one is within that margin. Signs are counted likewise. A percentage is null where the mean size is within the margin. Agreement between methods doesn't show that they're right.", "quantities": [{"quantity": "the vertical ionisation energy, in eV", "methods_and_checks": ["Single points in PySCF, in a triple-zeta basis with diffuse functions (quadruple zeta for CCSD(T)), on ωB97X-D3(BJ) structures, with a shared spin–orbit shift and, unless the value is vertical, zero-point energy. A member may never have been made. The check that follows covers only the members that are marked as within it. On 24 measured vertical ionisation energies of transition metals' compounds (d⁰ and d¹⁰ halides and oxides, metallocenes and two carbonyls), ωB97M-V is off by a mean of 0.22 eV (2.3%), which passes the limit of 5% that was set beforehand, as do its trends."], "members": [{"member": "HfMe", "note": "In ωB97M-V, HfMe⁺ at the neutral's structure is a mixture of spins (⟨S²⟩ is 0.38, against 0.00 for a pure singlet), and no energy is corrected for that.", "ωB97M-V": 6.43, "PBE0-D3(BJ)": 6.39, "r²SCAN-D4": 6.35, "B2GP-PLYP-D3(BJ)": 6.41, "CCSD(T)": 6.51}, {"member": "HfMe(NMe2)", "ωB97M-V": 6.39, "PBE0-D3(BJ)": 6.14, "r²SCAN-D4": 6.17, "B2GP-PLYP-D3(BJ)": 6.25, "CCSD(T)": 6.47}, {"member": "HfMe(NMe2)2", "ωB97M-V": 5.77, "PBE0-D3(BJ)": 5.78, "r²SCAN-D4": 5.86, "B2GP-PLYP-D3(BJ)": 5.71}], "agreement": {"margin": 0.05, "all methods": {"on_each_member's_sign": {"agree": 3, "disagree": 0}, "on_each_pair's_order": {"agree": 2, "disagree": 0, "too_close_to_tell": 1}}, "PBE0-D3(BJ) against ωB97M-V": {"on_each_member's_sign": {"agree": 3, "disagree": 0}, "on_each_pair's_order": {"agree": 2, "disagree": 0, "too_close_to_tell": 1}, "mean_difference": -0.0933, "mean_absolute_difference_as_percent_of_the_mean_size": 1.6, "mean_absolute_difference_in_changes_between_members_as_percent_of_their_mean_size": 39.4}, "r²SCAN-D4 against ωB97M-V": {"on_each_member's_sign": {"agree": 3, "disagree": 0}, "on_each_pair's_order": {"agree": 2, "disagree": 0, "too_close_to_tell": 1}, "mean_difference": -0.07, "mean_absolute_difference_as_percent_of_the_mean_size": 2.1, "mean_absolute_difference_in_changes_between_members_as_percent_of_their_mean_size": 47.0}, "B2GP-PLYP-D3(BJ) against ωB97M-V": {"on_each_member's_sign": {"agree": 3, "disagree": 0}, "on_each_pair's_order": {"agree": 2, "disagree": 0, "too_close_to_tell": 1}, "mean_difference": -0.0733, "mean_absolute_difference_as_percent_of_the_mean_size": 1.2, "mean_absolute_difference_in_changes_between_members_as_percent_of_their_mean_size": 18.2}, "CCSD(T) against ωB97M-V": {"on_each_member's_sign": {"agree": 2, "disagree": 0}, "on_each_pair's_order": {"agree": 0, "disagree": 0, "too_close_to_tell": 1}, "mean_difference": 0.08, "mean_absolute_difference_as_percent_of_the_mean_size": 1.2, "mean_absolute_difference_in_changes_between_members_as_percent_of_their_mean_size": null}}}, {"quantity": "the adiabatic ionisation energy, in eV", "methods_and_checks": ["Single points in PySCF, in a triple-zeta basis with diffuse functions (quadruple zeta for CCSD(T)), on ωB97X-D3(BJ) structures, with a shared spin–orbit shift and, unless the value is vertical, zero-point energy. A member may never have been made. Each ion has the lowest form that any start reached. Other isomers weren't searched for, and may lie lower. The check that follows covers only the members that are marked as within it. On 23 measured adiabatic ionisation energies of transition metals' compounds (small oxides, carbonyls, Cp compounds and three monofluorides), ωB97M-V is off by a mean of 0.22 eV (2.9%), which passes the limit of 5% that was set beforehand, as do its trends."], "members": [{"member": "HfMe", "note": "In ωB97M-V, HfMe⁺ is a mixture of spins (⟨S²⟩ is 0.33, against 0.00 for a pure singlet), and no energy is corrected for that.", "ωB97M-V": 6.37, "PBE0-D3(BJ)": 6.34, "r²SCAN-D4": 6.3, "B2GP-PLYP-D3(BJ)": 6.37, "CCSD(T)": 6.47}, {"member": "HfMe(NMe2)", "ωB97M-V": 6.19, "PBE0-D3(BJ)": 5.92, "r²SCAN-D4": 5.9, "B2GP-PLYP-D3(BJ)": 6.05, "CCSD(T)": 6.3}, {"member": "HfMe(NMe2)2", "ωB97M-V": 5.55, "PBE0-D3(BJ)": 5.56, "r²SCAN-D4": 5.59, "B2GP-PLYP-D3(BJ)": 5.5}], "agreement": {"margin": 0.05, "all methods": {"on_each_member's_sign": {"agree": 3, "disagree": 0}, "on_each_pair's_order": {"agree": 3, "disagree": 0}}, "PBE0-D3(BJ) against ωB97M-V": {"on_each_member's_sign": {"agree": 3, "disagree": 0}, "on_each_pair's_order": {"agree": 3, "disagree": 0}, "mean_difference": -0.0967, "mean_absolute_difference_as_percent_of_the_mean_size": 1.7, "mean_absolute_difference_in_changes_between_members_as_percent_of_their_mean_size": 34.1}, "r²SCAN-D4 against ωB97M-V": {"on_each_member's_sign": {"agree": 3, "disagree": 0}, "on_each_pair's_order": {"agree": 3, "disagree": 0}, "mean_difference": -0.107, "mean_absolute_difference_as_percent_of_the_mean_size": 2.2, "mean_absolute_difference_in_changes_between_members_as_percent_of_their_mean_size": 40.2}, "B2GP-PLYP-D3(BJ) against ωB97M-V": {"on_each_member's_sign": {"agree": 3, "disagree": 0}, "on_each_pair's_order": {"agree": 3, "disagree": 0}, "mean_difference": -0.0633, "mean_absolute_difference_as_percent_of_the_mean_size": 1.0, "mean_absolute_difference_in_changes_between_members_as_percent_of_their_mean_size": 17.1}, "CCSD(T) against ωB97M-V": {"on_each_member's_sign": {"agree": 2, "disagree": 0}, "on_each_pair's_order": {"agree": 1, "disagree": 0}, "mean_difference": 0.105, "mean_absolute_difference_as_percent_of_the_mean_size": 1.7, "mean_absolute_difference_in_changes_between_members_as_percent_of_their_mean_size": 5.6}}}, {"quantity": "the adiabatic electron affinity, in eV"}, {"quantity": "the peak of the total cross section for ionisation by electrons, in Å²", "methods_and_checks": ["The binary-encounter-Bethe (BEB) model, on PySCF's Hartree–Fock orbitals with its threshold moved to DFT's ionisation energy, or on G₀W₀'s levels from ωB97X-D3(BJ). Both have core potentials beyond Ne. On 1 measured peak cross section of a transition metal's compound, BEB on Hartree–Fock's levels is off by 0.30 Å² (2.0%), but that is too few to judge."], "members": [{"member": "HfMe", "BEB on Hartree–Fock's levels": 10.1, "BEB on G₀W₀'s levels": 10.8}, {"member": "HfMe(NMe2)", "BEB on Hartree–Fock's levels": 16.5, "BEB on G₀W₀'s levels": 18.6}, {"member": "HfMe(NMe2)2", "BEB on Hartree–Fock's levels": 23.6, "BEB on G₀W₀'s levels": 26.9}], "agreement": {"BEB on G₀W₀'s levels against BEB on Hartree–Fock's levels": {"on_each_member's_sign": {"agree": 3, "disagree": 0}, "on_each_pair's_order": {"agree": 3, "disagree": 0}, "mean_difference": 2.03, "mean_absolute_difference_as_percent_of_the_mean_size": 12.2, "mean_absolute_difference_in_changes_between_members_as_percent_of_their_mean_size": 19.3}}}, {"quantity": "the mean static electronic polarisability, in Å³", "methods_and_checks": ["ωB97M-V without its VV10 term, in PySCF, with all electrons in x2c-TZVPPall and diffuse functions. The polarisability is the electronic part alone, from the dipole in small static fields. The check that follows covers only the members that are marked as within it. On 16 measured polarisabilities (of hydrides, halides, three metallocenes and OsO4), ωB97M-V is off by a mean of 0.31 Å³ (3.6%), which passes the limit of 6% that was set beforehand, as do its trends."], "members": [{"member": "HfMe", "ωB97M-V": 15.6}, {"member": "HfMe(NMe2)", "ωB97M-V": 19.0}, {"member": "HfMe(NMe2)2", "ωB97M-V": 20.9}]}]}